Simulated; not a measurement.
{"formula": "Na2S3", "space_group": "C2/c", "property": "electric field gradients and quadrupole couplings", "method": {"name": "r²SCAN", "program": "dft", "known_error": "In our tests on 74 crystals, 83 quadrupole couplings of various elements lay typically 10% from the measured ones, and within 25% four times in five, though small ones can be far off."}, "notes": ["The gradients are for atoms at rest. Vzz is the tensor's principal value of largest size. A coupling is the size of eQVzz/h, for the isotope's tabulated quadrupole moment Q (Stone, IAEA, INDC(NDS)-0833, 2021). A site's number counts its element's sites in the structure's order.", "The remaining notes are on the crystal's structure and ground state.", "The gap in r²SCAN is typically 20 to 30% too narrow, by our tests."], "structure": {"cell": {"a": 10.859, "b": 4.175, "c": 9.75, "beta": 101.06}, "sites": [["Na", "8f", 0.1317, 0.1593, 0.1072], ["S", "4e", 0, 0.674, 0.25], ["S", "8f", 0.1274, 0.383, 0.3843]], "relaxed_in": "r²SCAN", "starting_structure": "a calculated one from the Open Quantum Materials Database"}, "values": {"sites": {"Na": {"Vzz_1e21_V_per_m2": 0.69, "asymmetry": 0.15, "Vzz_axis": "at 84° to its shortest bond (to S)", "isotope": "23Na", "quadrupole_coupling_size_MHz": 1.73, "highest_NQR_line_MHz": 0.868}, "S1": {"Vzz_1e21_V_per_m2": -30.0, "asymmetry": 0.46, "isotope": "33S", "quadrupole_coupling_size_MHz": 50.3, "highest_NQR_line_MHz": 26.0}, "S2": {"Vzz_1e21_V_per_m2": 26.6, "asymmetry": 0.17, "isotope": "33S", "quadrupole_coupling_size_MHz": 44.6, "highest_NQR_line_MHz": 22.4}}}, "ground_state": {"method": "r²SCAN", "program": "dft", "energy_above_hull_meV_per_atom": 7, "magnetic_order": "none"}, "notes_on_the_results": {"notes": ["Among the atoms of Na, Vzz lies along 2 different directions.", "The remaining notes are on the crystal's structure and ground state.", "An estimate puts this formula's other structure higher. It rests on a stored DFT result in the DFT code's r²SCAN+rVV10, shifted by a fit to the scale of the DFT code's r²SCAN. Only the shift depends on a structure that a learned potential relaxed."]}, "run_times": {"this_property": ["r²SCAN single point with electric field gradients (10 atoms, 200 k-points): 5 s on 4 vCPUs (AMD EPYC)."]}}